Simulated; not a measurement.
{"formula": "Ba8SrCa3W4O24", "space_group": "P-1", "property": "electric field gradients and quadrupole couplings", "method": {"name": "r²SCAN", "program": "dft", "known_error": "In our tests on 74 crystals, 83 quadrupole couplings of various elements lay typically 10% from the measured ones, and within 25% four times in five, though small ones can be far off."}, "notes": ["The gradients are for atoms at rest. Vzz is the tensor's principal value of largest size. A coupling is the size of eQVzz/h, for the isotope's tabulated quadrupole moment Q (Stone, IAEA, INDC(NDS)-0833, 2021). A site's number counts its element's sites in the structure's order.", "Spin–orbit coupling is left out, which can move the gradients at and beside W. In our tests it moved some heavy elements' by next to nothing, and Bi's in Bi₂Se₃ by over half.", "We haven't compared a gradient at W1 and W2 with measurement, so the known error doesn't cover it.", "The remaining notes are on the crystal's structure and ground state.", "In a wide-gap oxide of Ti, V, Nb, Ta, Mo or W, the gap in r²SCAN is typically 0 to 15% below the measured edge of absorption, by our tests."], "caution": "Some of these results are doubtful; see the notes after them.", "values": {"sites": {"Ba1": {"Vzz_1e21_V_per_m2": -5.71, "asymmetry": 0.37, "isotope": "137Ba", "quadrupole_coupling_size_MHz": 32.6, "highest_NQR_line_MHz": 16.7}, "Ba2": {"Vzz_1e21_V_per_m2": -6.8, "asymmetry": 0.15, "isotope": "137Ba", "quadrupole_coupling_size_MHz": 38.8, "highest_NQR_line_MHz": 19.5}, "Ba3": {"Vzz_1e21_V_per_m2": -5.06, "asymmetry": 0.13, "isotope": "137Ba", "quadrupole_coupling_size_MHz": 28.9, "highest_NQR_line_MHz": 14.5}, "Ba4": {"Vzz_1e21_V_per_m2": -5.82, "asymmetry": 0.43, "isotope": "137Ba", "quadrupole_coupling_size_MHz": 33.2, "highest_NQR_line_MHz": 17.1}, "Sr": {"Vzz_1e21_V_per_m2": 1.69, "asymmetry": 0.6, "isotope": "87Sr", "quadrupole_coupling_size_MHz": 12.5, "highest_NQR_line_MHz": 2.02}, "Ca1": {"Vzz_1e21_V_per_m2": 0.53, "asymmetry": 0.26, "isotope": "43Ca", "quadrupole_coupling_size_MHz": 0.527, "highest_NQR_line_MHz": 0.112}, "Ca2": {"Vzz_1e21_V_per_m2": 0.38, "asymmetry": 0.25, "isotope": "43Ca", "quadrupole_coupling_size_MHz": 0.372, "highest_NQR_line_MHz": 0.079}, "W1": {"Vzz_1e21_V_per_m2": -3.84, "asymmetry": 0.35}, "W2": {"Vzz_1e21_V_per_m2": 5.6, "asymmetry": 0.23}, "O1": {"Vzz_1e21_V_per_m2": -0.82, "asymmetry": 0.25, "Vzz_axis": "towards a neighbouring W", "isotope": "17O", "quadrupole_coupling_size_MHz": 0.509, "highest_NQR_line_MHz": 0.151}, "O2": {"Vzz_1e21_V_per_m2": -0.27, "asymmetry": 0.95, "Vzz_axis": "at 66° to its shortest bond (to W)", "isotope": "17O", "quadrupole_coupling_size_MHz": 0.169, "highest_NQR_line_MHz": 0.045}, "O3": {"Vzz_1e21_V_per_m2": -1.13, "asymmetry": 0.59, "Vzz_axis": "at 81° to its shortest bond (to W)", "isotope": "17O", "quadrupole_coupling_size_MHz": 0.698, "highest_NQR_line_MHz": 0.198}, "O4": {"Vzz_1e21_V_per_m2": 0.27, "asymmetry": 0.56, "Vzz_axis": "at 15° to its shortest bond (to W)", "isotope": "17O", "quadrupole_coupling_size_MHz": 0.166, "highest_NQR_line_MHz": 0.047}, "O5": {"Vzz_1e21_V_per_m2": 0.89, "asymmetry": 0.78, "Vzz_axis": "at 88° to its shortest bond (to W)", "isotope": "17O", "quadrupole_coupling_size_MHz": 0.549, "highest_NQR_line_MHz": 0.151}, "O6": {"Vzz_1e21_V_per_m2": -0.46, "asymmetry": 0.38, "Vzz_axis": "towards a neighbouring W", "isotope": "17O", "quadrupole_coupling_size_MHz": 0.287, "highest_NQR_line_MHz": 0.084}, "O7": {"Vzz_1e21_V_per_m2": 0.26, "asymmetry": 0.06, "Vzz_axis": "at 26° to its shortest bond (to W)", "isotope": "17O", "quadrupole_coupling_size_MHz": 0.161, "highest_NQR_line_MHz": 0.048}, "O8": {"Vzz_1e21_V_per_m2": 0.32, "asymmetry": 0.51, "Vzz_axis": "at 33° to its shortest bond (to W)", "isotope": "17O", "quadrupole_coupling_size_MHz": 0.196, "highest_NQR_line_MHz": 0.056}, "O9": {"Vzz_1e21_V_per_m2": -0.58, "asymmetry": 0.62, "Vzz_axis": "at 28° to its shortest bond (to W)", "isotope": "17O", "quadrupole_coupling_size_MHz": 0.36, "highest_NQR_line_MHz": 0.101}, "O10": {"Vzz_1e21_V_per_m2": -0.29, "asymmetry": 0.38, "Vzz_axis": "at 65° to its shortest bond (to W)", "isotope": "17O", "quadrupole_coupling_size_MHz": 0.182, "highest_NQR_line_MHz": 0.053}, "O11": {"Vzz_1e21_V_per_m2": -0.4, "asymmetry": 0.81, "Vzz_axis": "at 50° to its shortest bond (to W)", "isotope": "17O", "quadrupole_coupling_size_MHz": 0.249, "highest_NQR_line_MHz": 0.068}, "O12": {"Vzz_1e21_V_per_m2": 0.18, "asymmetry": 0.5, "Vzz_axis": "at 27° to its shortest bond (to W)", "isotope": "17O", "quadrupole_coupling_size_MHz": 0.111, "highest_NQR_line_MHz": 0.032}}}, "structure": {"cell": {"a": 5.946, "b": 10.405, "c": 10.324, "alpha": 80.79, "beta": 73.3, "gamma": 89.97}, "sites": [["Ba", "2i", 0.0655, 0.6829, 0.8743], ["Ba", "2i", 0.1928, 0.0638, 0.6203], ["Ba", "2i", 0.3131, 0.4377, 0.3755], ["Ba", "2i", 0.4356, 0.8051, 0.1285], ["Sr", "1a", 0, 0, 0], ["Ca", "1e", 0.5, 0.5, 0], ["Ca", "2i", 0.2484, 0.7511, 0.5005], ["W", "2i", 0.1257, 0.3782, 0.7474], ["W", "2i", 0.3705, 0.1266, 0.252], ["O", "2i", 0.0621, 0.2116, 0.8641], ["O", "2i", 0.0802, 0.6717, 0.3515], ["O", "2i", 0.1211, 0.1972, 0.3836], ["O", "2i", 0.1389, 0.5555, 0.127], ["O", "2i", 0.1414, 0.0839, 0.1666], ["O", "2i", 0.1891, 0.5469, 0.6328], ["O", "2i", 0.3106, 0.9571, 0.3693], ["O", "2i", 0.3289, 0.4278, 0.8496], ["O", "2i", 0.3899, 0.9456, 0.8794], ["O", "2i", 0.3894, 0.31, 0.6246], ["O", "2i", 0.4115, 0.8267, 0.6536], ["O", "2i", 0.438, 0.2947, 0.1339]], "relaxed_in": "r²SCAN", "starting_structure": "a calculated one from the Materials Project"}, "ground_state": {"method": "r²SCAN", "program": "dft", "energy_above_hull_meV_per_atom": 2, "magnetic_order": "none"}, "notes_on_the_results": {"notes": ["By Löwdin's projections, O1's p orbital along the axis of Vzz holds 1.65 electrons, and the two across it 1.65 each on average; O3's p orbital along the axis of Vzz holds 1.68 electrons, and the two across it 1.64 each on average; O5's p orbital along the axis of Vzz holds 1.64 electrons, and the two across it 1.65 each on average. These counts move charge from anions to cations, so they compare only between sites with like neighbours, and to about 0.03 electron. In our tests an imbalance of under 0.2 electron followed the gradient poorly.", "Where the asymmetry is near 1, Vzz's sign and axis say little."]}, "run_times": {"this_property": ["r²SCAN single point with electric field gradients (40 atoms, 72 k-points): 28 s on 16 vCPUs (AMD EPYC).", "r²SCAN single point (40 atoms, 72 k-points): 58 s on 16 vCPUs (AMD EPYC).", "Together these used 23 vCPU-minutes."]}}